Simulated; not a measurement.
{"formula": "Co2GeO3", "space_group": "P-1", "property": "infrared spectrum", "method": {"name": "r²SCAN+U (U = 2.3 eV on Co), from the harmonic vibrations at Γ and the Born charges, with those charges from Berry phases, and with the electronic permittivity in HSE06", "program": "dft", "known_error": "In our tests of r²SCAN on 200 measured infrared and Raman lines of 41 crystals, half of the frequencies were within 1.6% and nine in ten within 7%, soft ones worst, but no intensity was compared with a measurement; none of those tests was on a magnet."}, "notes": ["In our tests HSE06's electronic permittivity was 5% below the measured one in MnO, and 7 to 25% below PBEsol+U's in four oxides.", "By symmetry, the optical modes are 18Ag, seen in Raman spectra alone; and 15Au, seen in infrared spectra alone.", "Only a few kinds of bond are examined in naming a mode's motion, so it may also stretch others.", "The lines are at their harmonic, transverse frequencies. Stability away from Γ wasn't calculated. Intensities are areas, averaged over directions and for a mole of the formula as it's written. A relative one has the largest as 100, and is null where symmetry forbids the line. Only the main shares of the kinetic energy are given.", "The remaining notes are on the crystal's structure and ground state.", "In our tests on oxides, the gap in r²SCAN with a U missed measured ones by 0.5 eV on average, and was about as often too wide as too narrow.", "r²SCAN+U can choose the wrong magnetic order, or give one to a crystal that really has none."], "caution": "Some of these results are doubtful; see the notes after them.", "structure": {"cell": {"a": 5.024, "b": 5.338, "c": 6.082, "alpha": 90.89, "beta": 92.87, "gamma": 113.14}, "sites": [["Co", "2i", 0.0222, 0.3579, 0.2044], ["Co", "2i", 0.2265, 0.9274, 0.3757], ["Ge", "2i", 0.3891, 0.3154, 0.7594], ["O", "2i", 0.0423, 0.2849, 0.8819], ["O", "2i", 0.1794, 0.2737, 0.4857], ["O", "2i", 0.3607, 0.9505, 0.718]], "relaxed_in": "r²SCAN+U (U = 2.3 eV on Co)", "starting_structure": "a calculated one from the Alexandria database"}, "values": {"infrared_active_lines": 15, "strongest_line_cm-1": 430, "its_intensity_km_per_mol": 756, "total_intensity_km_per_mol": 3906, "highest_polar_longitudinal_frequency_cm-1": 705, "lines": [{"frequency_cm-1": 88, "symmetry": "Ag", "relative_intensity": null, "raman_active": true, "kinetic_energy": "Co 44%, Ge 43%"}, {"frequency_cm-1": 106, "symmetry": "Ag", "relative_intensity": null, "raman_active": true, "kinetic_energy": "Co 82%"}, {"frequency_cm-1": 126, "symmetry": "Ag", "relative_intensity": null, "raman_active": true, "kinetic_energy": "Co 44%, Ge 44%"}, {"frequency_cm-1": 131, "symmetry": "Au", "relative_intensity": 0, "raman_active": false, "kinetic_energy": "Co 57%, Ge 35%"}, {"frequency_cm-1": 149, "symmetry": "Ag", "relative_intensity": null, "raman_active": true, "kinetic_energy": "Co 64%, Ge 31%"}, {"frequency_cm-1": 156, "symmetry": "Au", "relative_intensity": 11, "raman_active": false, "kinetic_energy": "Co 81%"}, {"frequency_cm-1": 170, "symmetry": "Ag", "relative_intensity": null, "raman_active": true, "kinetic_energy": "Co 51%, Ge 41%"}, {"frequency_cm-1": 173, "symmetry": "Au", "relative_intensity": 1, "raman_active": false, "kinetic_energy": "Co 73%"}, {"frequency_cm-1": 193, "symmetry": "Ag", "relative_intensity": null, "raman_active": true, "kinetic_energy": "Co 86%"}, {"frequency_cm-1": 195, "symmetry": "Ag", "relative_intensity": null, "raman_active": true, "kinetic_energy": "Co 51%, Ge 38%"}, {"frequency_cm-1": 223, "symmetry": "Au", "relative_intensity": 4, "raman_active": false, "kinetic_energy": "Co 46%, Ge 43%"}, {"frequency_cm-1": 227, "symmetry": "Au", "relative_intensity": 7, "raman_active": false, "kinetic_energy": "O 60%, Co 32%"}, {"frequency_cm-1": 247, "symmetry": "Au", "relative_intensity": 11, "raman_active": false, "kinetic_energy": "Co 70%, O 17%"}, {"frequency_cm-1": 261, "symmetry": "Ag", "relative_intensity": null, "raman_active": true, "kinetic_energy": "Co 43%, O 35%, Ge 22%"}, {"frequency_cm-1": 282, "symmetry": "Ag", "relative_intensity": null, "raman_active": true, "kinetic_energy": "O 67%, Co 30%"}, {"frequency_cm-1": 285, "symmetry": "Au", "relative_intensity": 9, "raman_active": false, "kinetic_energy": "O 62%, Ge 25%"}, {"frequency_cm-1": 293, "symmetry": "Au", "relative_intensity": 16, "raman_active": false, "kinetic_energy": "O 50%, Co 30%, Ge 20%", "motion": "stretches Co–O"}, {"frequency_cm-1": 297, "symmetry": "Ag", "relative_intensity": null, "raman_active": true, "kinetic_energy": "Co 55%, O 32%"}, {"frequency_cm-1": 315, "symmetry": "Ag", "relative_intensity": null, "raman_active": true, "kinetic_energy": "O 69%, Co 23%", "motion": "stretches Co–O"}, {"frequency_cm-1": 325, "symmetry": "Au", "relative_intensity": 43, "raman_active": false, "kinetic_energy": "O 85%", "motion": "stretches Co–O"}, {"frequency_cm-1": 376, "symmetry": "Ag", "relative_intensity": null, "raman_active": true, "kinetic_energy": "O 90%", "motion": "stretches Co–O"}, {"frequency_cm-1": 382, "symmetry": "Au", "relative_intensity": 79, "raman_active": false, "kinetic_energy": "O 77%, Co 21%", "motion": "stretches Co–O"}, {"frequency_cm-1": 423, "symmetry": "Ag", "relative_intensity": null, "raman_active": true, "kinetic_energy": "O 77%, Ge 18%", "motion": "stretches Ge–O"}, {"frequency_cm-1": 430, "symmetry": "Au", "relative_intensity": 100, "raman_active": false, "kinetic_energy": "O 84%", "motion": "stretches Co–O"}, {"frequency_cm-1": 454, "symmetry": "Ag", "relative_intensity": null, "raman_active": true, "kinetic_energy": "O 95%"}, {"frequency_cm-1": 465, "symmetry": "Au", "relative_intensity": 55, "raman_active": false, "kinetic_energy": "O 87%", "motion": "stretches Ge–O and Co–O"}, {"frequency_cm-1": 467, "symmetry": "Ag", "relative_intensity": null, "raman_active": true, "kinetic_energy": "O 94%", "motion": "stretches Co–O"}, {"frequency_cm-1": 490, "symmetry": "Au", "relative_intensity": 77, "raman_active": false, "kinetic_energy": "O 89%", "motion": "stretches Co–O and Ge–O"}, {"frequency_cm-1": 491, "symmetry": "Ag", "relative_intensity": null, "raman_active": true, "kinetic_energy": "O 89%", "motion": "stretches Co–O"}, {"frequency_cm-1": 539, "symmetry": "Au", "relative_intensity": 81, "raman_active": false, "kinetic_energy": "O 92%", "motion": "stretches Co–O"}, {"frequency_cm-1": 564, "symmetry": "Ag", "relative_intensity": null, "raman_active": true, "kinetic_energy": "O 91%", "motion": "stretches Co–O"}, {"frequency_cm-1": 636, "symmetry": "Ag", "relative_intensity": null, "raman_active": true, "kinetic_energy": "O 95%", "motion": "stretches Co–O and Ge–O"}, {"frequency_cm-1": 664, "symmetry": "Au", "relative_intensity": 21, "raman_active": false, "kinetic_energy": "O 97%", "motion": "stretches Co–O and Ge–O"}]}, "ground_state": {"method": "r²SCAN+U", "program": "dft", "energy_above_hull_meV_per_atom": 261, "magnetic_order": "antiferromagnetic"}, "notes_on_the_results": {"notes": ["The second strongest line, at 539 cm⁻¹, is 81% as strong as the strongest, so a small error could make them change places.", "The Born charges, as means over directions and each element's atoms, are 2.25 for Co, 2.37 for Ge and −2.29 for O. A line's dipole needn't follow from the mean Born charges, since their principal values run from 1.37 to 2.81 for Co, from 1.91 to 2.76 for Ge and from −3.15 to −1.39 for O.", "The remaining notes are on the crystal's structure and ground state.", "The crystal's relaxation began in space group C2/c with 12 atoms in the primitive cell, and didn't keep that symmetry.", "The lowest calculated mixture of competing phases rests on the fitted energy of Co, with which that metal's compounds are usually off by 0.1 eV for each of its atoms, and seldom by over 0.3. Alloys and other metal-rich compounds of Co are left out in r²SCAN+U, and one of them might lower the mixture."]}, "run_times": {"this_property": ["r²SCAN+U finite-difference Γ-point phonons with their ground state (24 atoms, 48 k-points, spin-polarised): 28 min on 16 vCPUs (AMD EPYC).", "r²SCAN+U single point with Berry-phase polarisation, 37 runs (24 atoms, 90 k-points, spin-polarised): 30 s to 1.8 min each on 16 vCPUs (AMD EPYC), summing to 38 min.", "HSE06 single point (24 atoms, 18 k-points, spin-polarised): 12 min on 16 vCPUs (AMD EPYC).", "HSE06 DFPT permittivity and Born charges with their ground state (24 atoms, 18 k-points, further k-points of its own for the field's response, spin-polarised): 8.3 min on 32 vCPUs (AMD EPYC).", "Together these used 25 vCPU-hours."]}}